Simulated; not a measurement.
{"fragment": "Mo(C2H4)I3", "formula": "MoC2H4I3", "face": "Mo(110)", "about": "Part of a network of reactions for the thermal atomic layer deposition of Mo on itself. The slab was cut from the crystal at rev-vdW-DF2's lattice (a = 3.149 Å), and is 6.7 Å thick, with its lowest 50% of atoms held. In rev-vdW-DF2's tests of this slab with Cl, CO and an adatom, a finer k-mesh than the energies' moved an energy of adsorption by up to 0.03 eV (1.5%), a wider cell (where the site was the same) by 0.02 eV (0.8%), and more held layers by 0.02 eV (0.9%), where the percentages are of those energies' mean size. ", "method": "Plane-wave PAW DFT. rev-vdW-DF2 made the structures and vibrations, from starts that learned potentials proposed, and r²SCAN+rVV10, optB88-vdW and RPBE are single points on those structures. optB88-vdW is close kin to rev-vdW-DF2, so their agreement shows little, and RPBE has no dispersion, so it binds large fragments too weakly. A star marks what is adsorbed. Each fragment is alone in its cell on a clean face, where a film that grows is crowded and rough. Energies are electronic, with no zero-point energy unless they say so. The slab is Mo64, with its lowest 32 atoms held, in a cell of 1.12 nm² by 22.5 Å, with a dipole correction. Its k-mesh is 2×2 shifted for structures and 3×3 for energies, which are extrapolated from a Gaussian smearing of 0.2 eV. Each energy had a search for lower electronic states. rev-vdW-DF2's also tested for a magnet, and the other methods have spin only where it found one. Free molecules and solids were relaxed in rev-vdW-DF2 too, in cells and meshes of their own, and each method has one cutoff for them and the slab. Atoms count as bonded within 1.22 times the sum of their covalent radii plus 0.1 Å, and hollows of different stacking aren't told apart. Wavenumbers are with the slab held still, so by the reduced mass the stretch of a bond to one of its atoms is too low, by up to about half where that atom is much the lighter.", "search": "The learned potential PET-MAD relaxed 112 starts, which were made by docking it at random sites. It then tried 96 changes to the lowest. Another learned potential relaxed 144 more starts. DFT relaxed 2 of the proposed structures.", "known_errors": ["Against 9 binding energies of H, O and small molecules on Ru, Rh and Ir, derived from measurements, the mean absolute error was 0.33 eV (29% of the mean size) in rev-vdW-DF2, 0.49 (43%) in r²SCAN+rVV10, 0.33 (29%) in optB88-vdW and 0.29 (25%) in RPBE. In rev-vdW-DF2, all of them were too strong. RPBE's error is mostly that of NH₃ and two alkanes, which it binds too weakly or not at all. In rev-vdW-DF2, 7 differences between them of over 0.2 eV (0.61 on average) were 25% off, and 100% had the right sign. So rev-vdW-DF2 missed our pass mark (0.2 eV and 25%, with differences under 50% off and 85% right in sign). Trends between faces are barely tested. No measured case had a halogen, a precursor or a large ligand, or was on Mo or a compound.", "In all 26 whole reactions that were checked against tabulated enthalpies (of metal halides, carbonyls and RuO₄), all four methods put the way from the gaseous precursor to the film too far uphill, by a mean 1.6 to 1.9 eV a molecule (47% to 57% of the mean size). Their spread doesn't show this error, and how it's shared among the steps is unknown.", "A random 75 early fragments were searched again, about three times as hard and from another seed. In rev-vdW-DF2 that found a state over 0.1 eV lower (3% of a mean formation energy) in 6 of them, by at most 0.8 eV. The larger ones among them had had about 50 to 65 starts on PET-MAD, where later ones have 112."], "first_starts_that_became_something_else_on_PET-MAD": {"Mo(C2H4)I2* + I*": 39, "Mo(C2H4)I* + 2 I*": 21, "Mo(CH2CH)I* + H* + 2 I*": 3, "Mo(C2H4)* + 3 I*": 3, "others": 3}, "formation_energy_eV": {"reaction": "Mo(solid) + 2 CH4(g) + 3 HI(g) → Mo(C2H4)I3* + 3.5 H2(g)", "rev-vdW-DF2": -5.46, "r²SCAN+rVV10": -5.98, "optB88-vdW": -5.44, "RPBE": -2.78, "range": "3.20 eV, 65% of their mean size (0.54 eV without RPBE)", "signs": "agree"}, "in_rev-vdW-DF2": {"bonded": "Mo to 3 Mo; C to 1 Mo; C to 3 Mo; H to 1 Mo (×2); I to 3 Mo (×3)", "bonds_to_the_slab_Å": {"Mo1–Mo(s)": [2.48, 2.56, 2.65], "C2–Mo(s)": [2.39], "C5–Mo(s)": [2.27, 2.32, 2.44], "H6–Mo(s)": [2.03], "H7–Mo(s)": [2.17], "I8–Mo(s)": [2.86, 2.86, 3.24], "I9–Mo(s)": [2.92, 2.97, 2.99], "I10–Mo(s)": [2.83, 2.93, 3.19]}, "own_bonds_Å": {"Mo1–C2": 2.29, "C2–C5": 1.52, "C5–H6": 1.15, "Mo1–I8": 2.98, "Mo1–I9": 2.89, "Mo1–I10": 2.99}, "bader_charge_e": -1.62, "bader_charges_e": {"Mo1": 0.42, "C2": -0.33, "C5": -0.47, "I8": -0.4, "I9": -0.42, "I10": -0.41}, "work_function_eV": {"clean": 4.84, "with_it": 3.96}, "d_band_centre_of_the_bonded_atoms_when_clean_eV": -0.21, "largest_move_of_a_slab_atom_Å": 0.23, "wavenumbers_cm-1": "48 49 60 66 73 83 100 103 110 137 154 186 197 270 308 365 430 621 682 863 1009 1058 1135 1178 1278 1373 2391 2587 2891 2980", "structure_Å": "Mo1 0.00 0.00 2.01; C2 -2.07 -0.82 2.55; H3 -2.58 0.04 3.01; H4 -1.63 -1.46 3.33; C5 -3.09 -1.61 1.73; H6 -4.13 -1.17 1.98; H7 -3.17 -2.68 2.10; I8 0.86 -2.81 2.49; I9 -0.93 2.70 2.49; I10 2.93 0.43 2.46; Mo(s) -1.51 -0.82 0.22; Mo(s) 0.40 1.75 0.06; Mo(s) 1.34 -0.81 -0.02; Mo(s) -3.22 -3.35 0.04; Mo(s) -4.28 -0.74 0.00; Mo(s) -0.52 -3.38 0.05; Mo(s) 2.24 -3.41 0.06; Mo(s) -2.39 1.81 0.04; Mo(s) -0.57 4.35 0.04; Mo(s) 3.10 1.84 0.02; Mo(s) 4.05 -0.80 0.05"}, "doubts": ["Some of these results are doubtful; see the notes after them."], "notes_on_the_results": {"doubts": ["In DFT 1 of its 2 starts didn't stay whole, and the lowest of those became Mo(C2H4)I* + 2 I*, so this minimum may be a high and short-lived one, whose energy is no guide to how strongly the face binds it."]}, "run_times": ["a search for a fragment's poses with the learned potential PET-MAD (74 atoms): 1,137 s on 16 vCPUs (Intel Xeon).", "relaxations with a learned potential, and not DFT (74 atoms): 33 s on one shared H100.", "rev-vdW-DF2 relaxation of a slab, 3 runs (64 to 74 atoms): 29 to 145 s each on 16 vCPUs (AMD EPYC).", "rev-vdW-DF2 single point on a slab, with a search for lower electronic states, 3 runs (64 to 74 atoms): 19 to 581 s each on 16 vCPUs (AMD EPYC).", "r²SCAN+rVV10 single point on a slab, with a search for lower electronic states, 2 runs (64 to 74 atoms): 123 to 301 s each on 16 vCPUs (AMD EPYC, Intel Xeon).", "optB88-vdW single point on a slab, with a search for lower electronic states, 2 runs (64 to 74 atoms): 37 to 112 s each on 16 vCPUs (AMD EPYC, Intel Xeon).", "RPBE single point on a slab, with a search for lower electronic states, 2 runs (64 to 74 atoms): 32 to 97 s each on 16 vCPUs (AMD EPYC, Intel Xeon).", "rev-vdW-DF2 force constants of an adsorbate by finite differences in the DFT code, 2 runs (74 atoms): 753 to 847 s each on 16 vCPUs (AMD EPYC, Intel Xeon)."]}